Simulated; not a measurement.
{"formula": "EuNi2As2", "space_group": "I4/mmm", "property": "Mössbauer parameters", "of": {"nucleus": "151Eu"}, "method": {"name": "r²SCAN", "program": "dft", "known_error": "In our tests its isomer shifts missed 26 measured ones by 1.3 mm/s on average, of a range of 14."}, "notes": ["The parameters are for atoms at rest. Velocities are for the γ ray of 21.54 keV. The coupling is eQVzz, for the ground level's tabulated quadrupole moment Q of +903 mb (Stone, IAEA, INDC(NDS)-0833, 2021).", "The isomer shift is against EuF₃, from the density at the nucleus by a straight line that is fitted to the measured shifts of 26 sites. It spreads the shifts of Eu(II) about half as widely again as they are measured. For Eu(III) it has held only in oxides and a fluoride. Beside Cl and Br, r²SCAN left that ion partly divalent, and its shift 4 mm/s too low. We haven't compared this nucleus's calculated couplings with measured ones.", "Spin–orbit coupling is left out, which can move the gradients at and beside Eu. In our tests it moved some heavy elements' by next to nothing, and Bi's in Bi₂Se₃ by over half.", "The gradients are those of the magnetic state, whose order, uneven filling of the orbitals or slight distortion can give a site a gradient or an asymmetry that the structure's symmetry forbids.", "In a metal, Eu that is really trivalent or of intermediate valence can come out too nearly divalent, with a shift that is several mm/s too low.", "The remaining notes are on the crystal's structure and ground state.", "r²SCAN puts Eu's filled 4f levels too high, which narrows the gap of a compound of divalent Eu or closes it, and its volume can be 5% too small.", "r²SCAN can choose the wrong magnetic order in a metal."], "values": {"sites": {"Eu": {"isomer_shift_mm_per_s": -9.2, "quadrupole_coupling_mm_per_s": -2.36, "Vzz_1e21_V_per_m2": -1.88, "asymmetry": 0, "Vzz_axis": "along c"}}}, "structure": {"cell": {"a": 4.08, "c": 10.107}, "sites": [["Eu", "2a", 0, 0, 0], ["Ni", "4d", 0, 0.5, 0.25], ["As", "4e", 0, 0, 0.3651]], "relaxed_in": "r²SCAN", "starting_structure": "a calculated one from the Materials Project"}, "ground_state": {"method": "r²SCAN", "program": "dft", "energy_above_hull_meV_per_atom": 0, "magnetic_order": "antiferromagnetic"}, "notes_on_the_results": {"notes": ["No hyperfine field is given, since in our tests at Eu and Gd its contact part was 3 to 8 times the whole measured field."]}, "run_times": {"this_property": ["r²SCAN single point with electric field gradients, 2 runs (10 atoms, spin-polarised): 1.8 min (1,152 k-points) and 2.4 min (2,312 k-points) on 16 vCPUs (Intel Xeon)."]}}